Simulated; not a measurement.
{"formula": "Ta3Co4B7", "space_group": "Cmcm", "property": "orbital make-up of the electronic states", "method": {"name": "r²SCAN, with Löwdin's projections of the states", "program": "our DFT code", "known_error": "In our tests on 61 crystals, our DFT code and VASP agreed within 0.05 eV on a centre and 1 point on a share nine times in ten, but another choice of orbitals often changes a share by 10 to 60% of itself, and typically moves a centre by 0.1 eV, or by 0.3 for an early metal's d and 0.7 for a metal's p."}, "notes": ["Our DFT code projects the states on free atoms' orbitals, made orthogonal by Löwdin's method, and our own script averages over energy, so counts and shares are approximate.", "A shell's centre is the mean energy of the middle 80% of its filled states, over all its element's atoms, and its marks are the means around their 10% and 90% points. Its count includes its share of the bonds, so a formally empty shell has one too.", "Energies are from the Fermi level, and states are counted down to −12 eV, or −17 for Ta 5d and B 2p. A shell may have gaps between its marks, so its centre is a mean and needn't be a level. Weight in a distant band can pull a mark far out, and the centre too.", "Densities of states are of both spins, and are converged to about 5%, except beside narrow peaks and in dips. Those at the Fermi level are averaged over about 0.1 eV, so beside a steep edge they take in its tail.", "The rest of the states lies in shells that aren't named, such as most elements' outer s, or in no orbital, as between the atoms. Most metals' empty p shells aren't projected on, so their neighbours' counts and shares take in part of that weight.", "These states are calculated without spin–orbit coupling, which would split Ta 5d.", "The remaining notes are on the crystal's structure and ground state.", "r²SCAN puts the magnetic metals Cr, Fe and Co too low in energy beside many of their compounds, so one that has been made can seem unstable, most of all where that element is among its competing phases."], "caution": "The crystal's structure or ground state is in some doubt; see the notes after the results.", "structure": {"cell": {"a": 3.173, "b": 18.241, "c": 8.818}, "sites": [["Ta", "4c", 0, 0.1988, 0.25], ["Ta", "8f", 0, 0.0812, 0.5553], ["Co", "4c", 0, 0.042, 0.25], ["Co", "4c", 0, 0.3439, 0.25], ["Co", "8f", 0, 0.3013, 0.507], ["B", "4c", 0, 0.4546, 0.25], ["B", "8f", 0, 0.2103, 0.6448], ["B", "8f", 0, 0.39, 0.6475], ["B", "8f", 0, 0.4846, 0.593]], "relaxed_in": "r²SCAN", "starting_structure": "a calculated one from the Open Quantum Materials Database"}, "values": {"filled_shells": {"Ta 5d": {"electrons_per_atom": 3.9, "centre_eV": -4.03, "lower_mark_eV": -8.7, "upper_mark_eV": -0.8}, "Co 3d": {"electrons_per_atom": 7.8, "centre_eV": -2.47, "lower_mark_eV": -5.1, "upper_mark_eV": -0.6}, "B 2p": {"electrons_per_atom": 2.6, "centre_eV": -5.38, "lower_mark_eV": -9.8, "upper_mark_eV": -2.2}}, "states_at_the_fermi_level_per_eV_per_atom": 0.35, "mean_states_per_eV_per_atom_in_ranges_from_the_fermi_level": {"−1.5 to 0 eV": 0.62, "−0.3 to 0 eV": 0.42, "0 to 0.3 eV": 0.4, "0 to 1.5 eV": 0.35}, "shares_at_the_fermi_level_percent": {"Co 3d": 60, "Ta 5d": 23, "B 2p": 13, "the rest": 3}, "states_at_the_fermi_level_per_eV_per_atom_of_its_element": {"Ta 5d": 0.38, "Co 3d": 0.75, "B 2p": 0.092}}, "ground_state": {"method": "r²SCAN", "program": "our DFT code", "energy_above_hull_meV_per_atom": 7, "magnetic_order": "ferromagnetic", "kind_of_order_is_decided_in_this_method": false}, "notes_on_the_results": {"notes": ["Within 1.5 eV of the Fermi level the density of states, per eV and atom and averaged over about 0.1 eV, is highest (0.75) at −1.15 eV. Within 1.5 eV of the Fermi level it is lowest (0.28) at +1.20 eV.", "The remaining notes are on the crystal's structure and ground state.", "The magnetic order is undecided, since the lowest states are too close to rank with confidence. DFT often gives a metal weak moments that the real one lacks, so this one's may not be real."]}, "run_times": {"this_property": ["Our DFT code, r²SCAN single point with density of states (28 atoms, 484 k-points, 3,528-point k-mesh for the density of states, spin-polarised): 5.7 min on 16 vCPUs (AMD EPYC)."]}}